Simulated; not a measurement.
{"formula": "Sc4SiCSb", "space_group": "Cmcm", "property": "optical response and colour of a metal", "method": {"name": "r²SCAN", "program": "dft", "known_error": "In our tests on 21 metals, its reflectance near 633 nm missed the measured one by 4 percentage points in the median, but by 19 to 28 in copper, TiN and AuAl₂, and in an earlier test by 38 in VN."}, "notes": ["The spectrum is that of independent particles, without local fields or spin–orbit coupling. The free electrons' damping isn't calculated, but taken as 0.1 eV. The transitions between bands are smeared by 0.1 eV, and their lifetimes, which would smooth peaks and dips, are left out.", "A reflectance is a flat surface's at normal incidence, and the colour is that of its mirror reflection in daylight. They and ε are means over polarisations. The film is free-standing and has that mean ε, and the sunlight is AM1.5G. The sphere is far smaller than the wavelength, and a value for a range is a mean over photon energy. The dip is the lowest clear local minimum from 390 to 750 nm, and its place is only rough.", "The lowest plasmon is taken as the first energy at which ε₁ rises through zero with an ε₂ under 2, or under 5 if that zero is sharp. The strongest peak of energy loss can lie far higher. Over 8 eV ε₁ often grazes zero, so the plasmon can be many eV wide, and another zero could have counted. Its energy hasn't been tested against measurement."], "structure": {"cell": {"a": 6.2, "b": 14.437, "c": 6.211}, "sites": [["Sc", "4c", 0, 0.0864, 0.25], ["Sc", "4c", 0, 0.4037, 0.25], ["Sc", "8d", 0.25, 0.25, 0], ["Si", "4c", 0, 0.8874, 0.25], ["C", "4c", 0, 0.2467, 0.25], ["Sb", "4c", 0, 0.6038, 0.25]], "relaxed_in": "r²SCAN", "starting_structure": "a calculated one from the Alexandria database"}, "values": {"unscreened_plasma_energy_of_free_electrons_eV": 2.24, "least_unscreened_plasma_energy_over_polarisations_eV": 2.15, "polarisation_of_plasmon_and_onset": "none, as they are those of the mean ε", "lowest_plasmon_eV": 15.43, "interband_onset_eV": null, "reflectance_percent": {"450 nm": 41, "550 nm": 44, "633 nm": 43, "650 nm": 43}, "permittivity_at_633_nm": {"ε1": 9.5, "ε2": 15}, "dip_in_reflectance": {"wavelength_nm": 470, "reflectance_percent": 39}, "interband_ε2": {"0.5 eV": 18, "0.75 eV": 18, "1 eV": 21, "1.25 eV": 14, "1.5 eV": 13, "2 eV": 15, "3 eV": 13, "5 eV": 8.3}, "colour_CIELAB": {"L*": 72, "a*": -1, "b*": 3, "C*": 3}, "sunlight_absorbed_by_an_opaque_piece_percent": 56, "daylight_through_a_10_nm_film_percent": 30, "width_of_hyperbolic_range_eV": 0.0, "absorption_of_a_small_sphere_in_water_um2_per_um3": {"400 to 700 nm": 13, "700 to 1350 nm": 6.1}, "mean_interband_ε2_from_800_to_2500_nm": 16}, "ground_state": {"method": "r²SCAN", "program": "dft", "energy_above_hull_meV_per_atom": 27, "magnetic_order": "none"}, "notes_on_the_results": {"notes": ["The free electrons' plasma energy is 2.24 eV (2.1 along a, 2.3 along b and 2.3 along c). The mean ε₁ first rises through zero at 0.56 eV, but with an ε₂ of 18 that is too damped to count as a plasmon. The lowest zero that is sharp, or has little loss, is the plasmon at 15.43 eV.", "Up to 8 eV, the mean ε₂ of the transitions between bands has a local peak of 15 at 2.1 eV. It is already over 1 at 0.3 eV, the lowest energy that is looked at, so no onset is given. A clear window, in which it stays under 1 just above the plasmon, is looked for only where the plasmon lies under 5 eV.", "The absorption of a small sphere of it in water has no strong, clear peak between 0.5 and 5 eV, but rises to 58 μm² per μm³ by 5 eV. The sphere's plasmon needs ε₁ near −3.5 and a small ε₂.", "From 4.24 eV to 5.89 eV, ε₁ is negative for one polarisation and positive for another. But to count as hyperbolic it has to be larger in size than ε₂ in both, and no such range is 0.05 eV wide. Within that stretch it comes nearest at 4.53 eV, where ε is −1.5 + 10i along a, 2.2 + 6.7i along b and −2.8 + 9.0i along c."]}, "run_times": {"this_property": ["r²SCAN single point with independent-particle optics (14 atoms, 200 k-points, 100-point k-mesh for the optics, 189 bands, k·p interpolation between the k-points): 2.0 min on 4 vCPUs (AMD EPYC)."]}}